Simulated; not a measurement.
{"formula": "Ba2TiSnO6", "space_group": "Fm-3m", "property": "point defect", "of": {"defect": "Yb on Ba's site"}, "method": {"name": "r²SCAN supercell at one k-point, searched from several starting structures in PBEsol, corrected for its size, and set against HSE06's band edges", "program": "VASP 6.6.1, with our DFT code for the band edges and the permittivity, and pydefect 0.10.1 for the correction", "known_error": "Levels of a 4f shell weren't checked against measurement, but in r²SCAN Eu's lay 1.1 and 2.9 eV nearer the valence band, in two crystals, than an empirical model of spectra puts them; formation energies were 0.5 eV off for Schottky and Frenkel pairs, nearly all in halides, and a like calculation of neutral oxygen vacancies was 0.8 eV off."}, "notes": ["Each charge's spin was chosen at a k-point that splits degenerate levels, and in PBEsol unless another came close there, so a higher one may be the true one. An electron that might trap itself beside it wasn't sought. Only the nearest neighbours are listed, so longer bonds may be left out.", "The remaining notes are on the crystal's structure and ground state.", "In a wide-gap oxide of Ti, V, Nb, Ta, Mo or W, the gap in r²SCAN is typically 0 to 15% below the measured edge of absorption, by our tests."], "caution": "Some of these results are doubtful; see the notes after them.", "values": {"stable_charges": null, "transition_levels": null, "formation_energy_with_fermi_level_at_valence_band_top_eV": null, "formation_energy_with_fermi_level_in_mid_gap_eV": null}, "structure": {"cell": {"a": 8.124}, "sites": [["Ba", "8c", 0.25, 0.25, 0.25], ["Ti", "4a", 0, 0, 0], ["Sn", "4b", 0.5, 0.5, 0.5], ["O", "24e", 0.2441, 0, 0]], "relaxed_in": "r²SCAN", "starting_structure": "a calculated one from the Alexandria database"}, "ground_state": {"method": "r²SCAN", "program": "our DFT code", "energy_above_hull_meV_per_atom": 0, "magnetic_order": "none"}, "notes_on_the_results": {"notes": ["Charges from +4 to −2 were calculated, in a supercell of 60 atoms whose images lie 9.9 Å apart. There, at one mean-value k-point, away from Γ, VASP relaxed 26 defect structures with PBEsol, and then, with r²SCAN, the best at each charge that the defect held. A relaxation stops, often at its first step in the second functional, once it is predicted to gain under 4 meV more in the first or 8 meV in the second, and that gain is counted. One that runs out of steps may have up to 50 meV left. The size correction (after Kumagai and Oba) uses a static permittivity of 30.", "The band edges are HSE06's, by our DFT code, 4.5 eV apart. Aligned by the mean electrostatic potential, HSE06's valence-band top lies 0.78 eV below r²SCAN's, and its conduction-band bottom 0.34 eV above r²SCAN's, whose gap is 3.37 eV with the supercell's settings. These values leave out spin–orbit coupling, which hardly changes the ground state's gap. Unless it is said below, a deep level stays put while those edges move, so its depth changes by that edge's shift.", "The defect's levels aren't settled, since at a charge of +3, +2, +1, −1 and −2 a run didn't finish or didn't settle.", "The study goes on without counting those runs of the defect, so none of the numbers below is settled. That leaves no calculated state at a charge of −1 and −2, though one there may be stable. It may lie far lower, so any formation energy below may be far too high, and any charge beyond those that were calculated is a guess. As the Fermi level rises through the gap, the defect's charge goes from +3 to +1, then 0. (+3/+1) lies 0.26 eV above the valence-band top and 4.23 eV below the conduction-band bottom. It takes more than one electron at once (negative U), and there the charge +2 lies 0.70 eV higher. (+1/0) lies 2.62 eV above the valence-band top and 1.86 eV below the conduction-band bottom.", "At a charge of 0, it has 8 O at 2.49 to 2.84 Å, where Ba had 12 O at 2.87 Å (of which 4 O are now 3.18 Å away), and lies 0.4 Å off the site. At a charge of +1, with one unpaired electron and 84% of the atoms' spin on one Yb, it has 8 O at 2.33 to 2.84 Å, where Ba had 12 O at 2.87 Å (of which 4 O are now 3.30 Å away), and lies 0.6 Å off the site. At a charge of +3, with one unpaired electron and 82% of the atoms' spin on one Yb, it has 9 O at 2.42 to 2.87 Å, where Ba had 12 O at 2.87 Å (of which 3 O are now 3.11 to 3.30 Å away), and lies 0.4 Å off the site, and 2 O atoms have moved 0.7 to 0.9 Å towards the defect's site, and two O have formed a bond of 1.52 Å.", "Formation energy, not settled: 0.91 eV with the Fermi level in mid-gap (−1.85 eV at the valence-band top and 1.29 eV at the conduction-band bottom), under the conditions of growth that favour the defect most, with chemical potentials, counted from the elements at 0 K, of −4.59 eV for Yb and −3.85 eV for Ba, in equilibrium with elemental Sn, solid BaTiO₃ from the Materials Project, solid Yb₃SnO₆ (structure by analogy) and solid Yb₂Sn₂O₇ from the Materials Project. Where the energy is below zero, the defect would form until it had moved the Fermi level.", "At a charge of 0 the defect can capture a hole from the valence-band top, which frees 2.62 eV. Its luminescence isn't settled, since its levels aren't, so these numbers are only for information. The atoms then move, by 2.2 amu^½ Å in mass-weighted distance, and give 0.60 eV to phonons, so the emission peaks at 2.02 eV. Of that relaxation, 0.32 eV is the correction for the cell's size, mostly for the ions' polarisation beyond it. The motion and its forces are only those within the cell. By the forces that set off that motion, the phonons' mean energy is 49 meV, and so the Huang–Rhys factor is 12. That makes the band 0.41 eV wide at half its height in the cold, and 0.47 eV at 300 K. The two states' parabolas cross 1.7 eV up, which is the classical barrier to capture without light. Any error in HSE06's gap passes into these energies.", "At a charge of +3, +2, +1, −1 and −2 at least one starting structure didn't settle, or rearranged the whole cell, and is left out. Where Yb has a partly filled d or f shell, its levels are less sure, since r²SCAN misplaces such a shell. At a charge of +4 a state with two unpaired electrons lay lowest in PBEsol, but had some of its charge in a band. So the one that was kept, with no unpaired electrons, may be an excited state, and that charge more stable than it seems. Spin–orbit coupling is left out, though it is strong in the f shell of Yb. That near the valence-band top, and at so high a charge, (+3/+1) may not lie in the gap at all, given the error of the correction for the cell's size."]}, "run_times": {"this_property": ["Our DFT code, HSE06 single point (10 atoms, 4×4×4 k-mesh): 8 s on 16 vCPUs (AMD EPYC).", "Our DFT code, r²SCAN single point with band energies (10 atoms, 5×5×5 k-mesh, bands at 4 k-points): 8 s on 4 vCPUs (Intel Xeon).", "Our DFT code, r²SCAN DFPT Γ-point phonons, permittivity and Born charges with their ground state (10 atoms, 4×4×4 k-mesh, further k-points of its own for the field's response): 24 s on 4 vCPUs (AMD EPYC).", "pydefect, finite-size charge corrections, 23 runs: 1 to 3 s each on 4 vCPUs (AMD EPYC), summing to 52 s.", "Its runs, timed or not, include those on the perfect crystal, and any on an element, but not those behind its hull of competing phases."]}}